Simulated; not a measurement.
{"formula": "Sc3Hf2In3", "space_group": "Immm", "property": "a calculation that gave no result", "of": {"calculation": "the spins' linear response", "settings": {"transition": "Néel", "functional": "r2SCAN"}}, "method": {"name": "the spins' linear response, for the crystal as relaxed in r²SCAN", "program": "dft"}, "caution": "The crystal's structure or ground state is in some doubt; see the notes after the results.", "structure": {"cell": {"a": 3.491, "b": 4.995, "c": 20.549}, "sites": [["Sc", "2a", 0, 0, 0], ["Sc", "4j", 0.5, 0, 0.3742], ["Hf", "4i", 0, 0, 0.2483], ["In", "2c", 0.5, 0.5, 0], ["In", "4j", 0.5, 0, 0.128]], "relaxed_in": "r²SCAN", "starting_structure": "a calculated one from the Alexandria database"}, "ground_state": {"method": "r²SCAN", "program": "dft", "energy_above_hull_meV_per_atom": 62, "magnetic_order": "antiferromagnetic"}, "notes_on_the_results": {"notes": ["The calculation in r²SCAN gave no ordering temperature. The response couldn't be completed, as happens where a moment dies on the finer mesh or the state is unstable, so there are no values.", "The remaining notes are on the crystal's structure and ground state.", "Only some starts reach its moments, and DFT often gives such a metal moments that the real one lacks, so this one's may not be real."]}, "run_times": {"this_calculation": ["r²SCAN single point (16 atoms, 48 k-points, spin-polarised, light settings): 10 s on 16 vCPUs (AMD EPYC).", "r²SCAN single point with exchange couplings, stopped by an error (16 atoms, 288 k-points, spin-polarised): 3.2 min on 16 vCPUs (AMD EPYC).", "Together these used 54 vCPU-minutes."]}}